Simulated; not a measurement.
{"formula": "La4GaSeS2", "space_group": "P2/m", "property": "relaxed structure and formation energy", "method": {"name": "r²SCAN+rVV10", "program": "dft"}, "notes": ["A learned potential took the relaxation's first steps, and DFT finished it. No distortion of lower symmetry was looked for, except any that an order of spins or orbitals brings, so the crystal may be unstable against one.", "The hull is built from a list of measured and predicted phases of these elements, in the same method. Most of those were relaxed by a learned potential and then loosely by DFT, which in a few left the potential's cell as it was.", "The states at the Fermi level are averaged over about 0.1 eV.", "A label such as La1 counts that element's sites, in the structure's order.", "Our list of phases has no other structure of this formula, so none was compared."], "structure": {"cell": {"a": 7.41, "b": 4.194, "c": 7.467, "beta": 108.82}, "sites": [["La", "2m", 0.258, 0, 0.7569], ["La", "2n", 0.2591, 0.5, 0.2537], ["Ga", "1a", 0, 0, 0], ["Se", "1f", 0, 0.5, 0.5], ["S", "1e", 0.5, 0.5, 0], ["S", "1g", 0.5, 0, 0.5]], "relaxed_in": "r²SCAN+rVV10", "before_relaxation": {"source": "a calculated one from the Alexandria database", "space_group": "P2/m", "cell": {"a": 7.424, "b": 4.218, "c": 7.471, "beta": 108.95}, "sites": [["La", "2m", 0.26, 0, 0.7563], ["La", "2n", 0.2612, 0.5, 0.2552], ["Ga", "1a", 0, 0, 0], ["Se", "1f", 0, 0.5, 0.5], ["S", "1e", 0.5, 0.5, 0], ["S", "1g", 0.5, 0, 0.5]]}}, "values": {"formation_energy_eV_per_atom": -1.938, "energy_above_hull_meV_per_atom": 47, "cohesive_energy_eV_per_atom": 5.54, "band_gap_eV": 0.0, "states_at_fermi_level_per_eV_per_atom": 0.5, "unenhanced_sommerfeld_coefficient_mJ_per_K2_per_mol_of_atoms": 1.18, "density_g_per_cm3": 5.81, "volume_Å3_per_atom": 27.46, "magnetic_order": "none", "dimensions_of_bonding": 3, "is_polar": false, "nearest_neighbours_Å": {"La–S": 2.97, "La–Ga": 3.03, "La–Se": 3.06}, "neighbours": {"La1": "3 S (2 at 2.97 and 1 at 3.02 Å), 1 Ga at 3.03 Å and 2 Se at 3.06 Å", "La2": "3 S (2 at 2.97 and 1 at 2.99 Å), 2 Ga at 3.05 Å and 1 Se at 3.06 Å [LaS₃Se, with angles of 90, 92 and 178°]", "Ga": "6 La (2 at 3.03 and 4 at 3.05 Å) [octahedron, angles 87 to 93°]", "Se": "6 La at 3.06 Å", "S1": "6 La (4 at 2.97 and 2 at 2.99 Å)", "S2": "6 La (4 at 2.97 and 2 at 3.02 Å)"}, "lowest_mixture_of_other_formulas": [{"formula": "LaS", "space_group": "Fm-3m", "share_of_atoms": 0.5, "formation_energy_eV_per_atom": -2.466, "structure_is_from": "the Materials Project"}, {"formula": "La4GaSe3", "space_group": "Pm-3m", "share_of_atoms": 0.273, "formation_energy_eV_per_atom": -1.908, "structure_is_from": "Alexandria"}, {"formula": "La3Ga2", "space_group": "C2/c", "share_of_atoms": 0.114, "formation_energy_eV_per_atom": -0.59, "structure_is_by_analogy": true}, {"formula": "La2Ga2Se", "space_group": "R-3m", "share_of_atoms": 0.114, "formation_energy_eV_per_atom": -1.447, "structure_is_from": "Alexandria"}], "energy_above_that_mixture_meV_per_atom": 47}, "notes_on_the_results": {"notes": ["Through its 2 Se and 3 S, La1 shares edges with 8 La, and corners with 9 La (La–S/Se–La 91 to 180°). Through its 1 Se and 3 S, La2 shares edges with 5 La, and corners with 10 La (La–S/Se–La 90 to 180°). That count leaves out Ga.", "The formation energy is relative to double hcp La, α-Ga, trigonal Se and orthorhombic S₈.", "No lower state came from starting with parallel spins."], "on_the_method": {"known_error": "On compounds with a large volume per atom in our tests, it missed measured formation enthalpies by 0.06 eV per atom and volumes by 1.7% on average. Its competing phases and elements may have used any of our builds. Put on one zero, their energies agreed within 0.13 meV per atom in nine of ten, but about one magnetic run in fifty ended in another state."}}, "run_times": {"relaxation_and_ground_state": ["The learned potential PET-MAD, first guess at the structure, which DFT may not use (8 atoms): 11 s on 4 vCPUs (AMD EPYC).", "r²SCAN+rVV10 single point, 2 runs (8 atoms): 13 s (144 k-points, light settings) and 19 s (48 k-points, spin-polarised) on 4 vCPUs (AMD EPYC).", "r²SCAN+rVV10 single point, 3 runs (8 atoms): from 7 s (144 k-points, spin-polarised, light settings) to 12 s (384 k-points) on 16 vCPUs (AMD EPYC), summing to 28 s.", "r²SCAN+rVV10 relaxation, 2 runs (8 atoms): 13 s (168 k-points, 6 steps) and 20 s (384 k-points, 4 steps) on 16 vCPUs (AMD EPYC).", "r²SCAN+rVV10 single point with band energies (8 atoms, 224 k-points, bands at 311 k-points): 15 s on 16 vCPUs (AMD EPYC).", "Together these used 23 vCPU-minutes."]}}